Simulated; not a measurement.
{"formula": "Na2Au2Si", "space_group": "C2/c", "property": "orbital make-up of the electronic states", "method": {"name": "r²SCAN, with Löwdin's projections of the states", "program": "our DFT code", "known_error": "In our tests on 61 crystals, our DFT code and VASP agreed within 0.05 eV on a centre and 1 point on a share nine times in ten, but another choice of orbitals often changes a share by 10 to 60% of itself, and typically moves a centre by 0.1 eV, or by 0.3 for an early metal's d and 0.7 for a metal's p."}, "notes": ["Our DFT code projects the states on free atoms' orbitals, made orthogonal by Löwdin's method, and our own script averages over energy, so counts and shares are approximate.", "A shell's centre is the mean energy of the middle 80% of its filled states, over all its element's atoms, and its marks are the means around their 10% and 90% points. Its count includes its share of the bonds, so a formally empty shell has one too.", "Energies are from the Fermi level, and states are counted down to −12 eV, or −17 for Si 3p. A shell may have gaps between its marks, so its centre is a mean and needn't be a level. Weight in a distant band can pull a mark far out, and the centre too.", "Densities of states are of both spins, and are converged to about 5%, except beside narrow peaks and in dips. Those at the Fermi level are averaged over about 0.1 eV, so beside a steep edge they take in its tail.", "The rest of the states lies in shells that aren't named, such as most elements' outer s, or in no orbital, as between the atoms. Most metals' empty p shells aren't projected on, so their neighbours' counts and shares take in part of that weight.", "These states are calculated without spin–orbit coupling, which would split Au 5d."], "structure": {"cell": {"a": 9.591, "b": 5.778, "c": 7.821, "beta": 99.59}, "sites": [["Na", "8f", 0.1534, 0.116, 0.1603], ["Au", "8f", 0.1243, 0.3622, 0.4992], ["Si", "4e", 0, 0.5914, 0.25]], "relaxed_in": "r²SCAN", "starting_structure": "a calculated one from the Alexandria database"}, "values": {"filled_shells": {"Au 5d": {"electrons_per_atom": 9.7, "centre_eV": -5.07, "lower_mark_eV": -6.4, "upper_mark_eV": -3.8}, "Si 3p": {"electrons_per_atom": 3.3, "centre_eV": -3.15, "lower_mark_eV": -6.7, "upper_mark_eV": -0.6}}, "states_at_the_fermi_level_per_eV_per_atom": 0.25, "mean_states_per_eV_per_atom_in_ranges_from_the_fermi_level": {"−1.5 to 0 eV": 0.29, "−0.3 to 0 eV": 0.23, "0 to 0.3 eV": 0.3, "0 to 1.5 eV": 0.28}, "shares_at_the_fermi_level_percent": {"Si 3p": 46, "Au 5d": 17, "the rest": 37}, "states_at_the_fermi_level_per_eV_per_atom_of_its_element": {"Au 5d": 0.11, "Si 3p": 0.58}}, "ground_state": {"method": "r²SCAN", "program": "our DFT code", "energy_above_hull_meV_per_atom": 49, "magnetic_order": "none"}, "notes_on_the_results": {"notes": ["Within 1.5 eV of the Fermi level the density of states, per eV and atom and averaged over about 0.1 eV, is highest (0.34) at the upper end of that range. Within 1.5 eV of the Fermi level it is lowest (0.22) at −0.15 eV.", "The remaining notes are on the crystal's structure and ground state.", "The crystal lies 49 meV per atom above another structure of this formula, one from our own calculations in space group Fdd2."]}, "run_times": {"this_property": ["Our DFT code, r²SCAN single point with density of states (10 atoms, 245 k-points, 1,521-point k-mesh for the density of states): 21 s on 16 vCPUs (AMD EPYC)."]}}